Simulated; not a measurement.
{"formula": "Y2ZnGe2", "space_group": "C2/m", "property": "plasma frequency and Fermi velocity", "method": {"name": "r²SCAN", "program": "The DFT code and BoltzTraP2 26.3.1", "known_error": "In our tests on 28 metals, its plasma frequencies missed the measured ones by 13% in the median and were mostly too high, most of all in the magnets Fe and FeSn, at 1.7 and 2.6 times the measured."}, "notes": ["BoltzTraP2 interpolated the bands from 7954 irreducible k-points. The sums over the Fermi surface are at 300 K, without spin–orbit coupling. The plasma frequency is Drude's, unscreened. All electrons are taken to have one mean free path λ, which isn't calculated. Correlations that make electrons heavier are left out.", "These are the figures of the magnetic order that is given, and can change much with that order."], "caution": "The crystal's structure or ground state is in some doubt; see the notes after the results.", "structure": {"cell": {"a": 10.909, "b": 4.217, "c": 10.209, "beta": 116.69}, "sites": [["Y", "4i", 0.002, 0, 0.1739], ["Y", "4i", 0.1858, 0, 0.6042], ["Zn", "4i", 0.2919, 0, 0.1544], ["Ge", "4i", 0.3499, 0, 0.9276], ["Ge", "4i", 0.4692, 0, 0.6088]], "relaxed_in": "r²SCAN", "starting_structure": "a calculated one from the Alexandria database"}, "values": {"plasma_frequency_eV": 1.91, "rms_fermi_velocity_1e5_m_per_s": 2.95, "resistivity_times_mean_free_path_1e-16_ohm_m2": 44.2, "lowest_plasma_frequency_eV": 1.71, "highest_plasma_frequency_eV": 2.02, "resistivity_times_mean_free_path_along_best_axis_1e-16_ohm_m2": 38.6, "resistivity_times_mean_free_path_along_worst_axis_1e-16_ohm_m2": 53.9}, "ground_state": {"method": "r²SCAN", "program": "dft", "energy_above_hull_meV_per_atom": 68, "magnetic_order": "antiferromagnetic"}, "notes_on_the_results": {"notes": ["The plasma frequency is 2.02 eV at 7° from the normal to the ab plane, 1.98 along b and 1.71 at 7° from a, with a root mean square of 1.91. On their own k-mesh, these sums have 0.34 states per eV and atom at the Fermi level.", "The resistivity times λ is 38.6 × 10⁻¹⁶ Ω m² normal to the ab plane, 42.6 along b and 53.9 along a, with a harmonic mean of 44.2.", "The remaining notes are on the crystal's structure and ground state.", "Only some starts reach its moments, and DFT often gives such a metal moments that the real one lacks, so this one's may not be real."]}, "run_times": {"this_property": ["r²SCAN single point with band energies, 25 runs (20 atoms, 240 k-points, spin-polarised): from 65 s (bands at 56 k-points) to 4.2 min (bands at 723 k-points) on 16 vCPUs, summing to 68 min.", "BoltzTraP2, band interpolation and Boltzmann transport, 5 runs (20 atoms, 16 bands): from 3 s (56 irreducible k-points) to 41 s (2,749 irreducible k-points) on 4 vCPUs (AMD EPYC), summing to 57 s.", "BoltzTraP2, band interpolation and Boltzmann transport (20 atoms, 16 bands, 7,954 irreducible k-points): 3.4 min on 32 vCPUs (AMD EPYC).", "Together these used 20 vCPU-hours."]}}